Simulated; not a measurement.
{"formula": "AuNpO5", "space_group": "C2/m", "property": "refractive index and optical absorption", "method": {"name": "r²SCAN with spin–orbit coupling, by independent particles, with the shift that would give HSE06's gap without the coupling, and without excitons, local fields or phonons", "program": "dft", "known_error": "In our tests it missed 15 measured gaps of compounds of Tl, Pb or Bi by 0.4 eV on average, mostly too low, and eight refractive indices were 4% too high."}, "notes": ["Each transition is smeared by 0.1 eV, which limits how well an onset is placed.", "The remaining notes are on the crystal's structure and ground state.", "Where empty 5f levels set the gap, that in r²SCAN can be far narrower than a hybrid functional's, and we haven't tested it against measurement.", "With spin–orbit coupling a gap in r²SCAN is usually too narrow, so it needn't be nearer the real one than the gap without."], "caution": "Some of these results are doubtful; see the notes after them.", "values": {"refractive_index_at_long_wavelengths": 2.66, "electronic_permittivity": 7.09, "refractive_index_at_589_nm": 3.23, "refractive_index_at_589_nm_by_polarisation": {"nearly perpendicular to the ab plane": 2.53, "at 9° from a": 3.24, "along b": 3.8}, "birefringence_at_long_wavelengths": 0.71, "birefringence_at_589_nm": 1.271, "abbe_number": null, "onset_of_direct_absorption_at_1_per_μm_eV": 2.01, "onset_above_band_gap_eV": 0.56, "onset_of_direct_absorption_at_10_per_μm_eV": 2.27, "direct_absorption_at_589_nm_per_μm": 3.7, "efficiency_of_an_ideal_solar_cell_0.5_μm_thick_by_direct_absorption_percent": 14.8}, "structure": {"cell": {"a": 7.314, "b": 7.823, "c": 4.136, "beta": 111.16}, "sites": [["Au", "2a", 0, 0, 0], ["Np", "2b", 0, 0.5, 0], ["O", "2d", 0, 0.5, 0.5], ["O", "4g", 0, 0.2497, 0], ["O", "4i", 0.2089, 0, 0.8051]], "relaxed_in": "r²SCAN", "starting_structure": "a calculated one from the Alexandria database"}, "ground_state": {"method": "r²SCAN", "program": "dft", "energy_above_hull_meV_per_atom": 151, "magnetic_order": "none"}, "notes_on_the_results": {"notes": ["Every transition is moved up by 1.44 eV, which without the coupling would make the least direct gap 2.22 eV, as in HSE06. The coupling narrows r²SCAN's least direct gap by 0.21 eV, to 0.57 eV, which the shift makes 2.01 eV. It narrows r²SCAN's band gap by 0.19 eV, and the same change turns the 1.65 eV in HSE06 into 1.46 eV.", "The absorption at 589 nm is rough: near that height above the edge, a sum on this k-mesh without the coupling is up to 50% off the converged absorption. The absorption that is given below without the coupling is the converged one.", "Some polarisation reaches 1 per μm at 2.01 eV, and at 2.21 eV all of them do, a spread of 0.20 eV. The first polarisation lies along b and the last perpendicular to the ab plane, 90° apart.", "Up to 9 eV, the mean ε₂, smoothed by 0.1 eV, has peaks of 10 at 3.6 eV and 6.0 at 6.3 eV.", "Light of 589 nm lies above the direct gap, so the index there is the real part of a complex one, which we haven't tested and which can change fast with the wavelength. The mean index rises by 0.0192 from 656 to 486 nm, for an Abbe number of 116.3, which doesn't count, since the crystal absorbs at or near those wavelengths.", "Sunlight (AM1.5G) offers 30.6 mA/cm² above the band gap of 1.46 eV, of which a film 500 nm thick on a mirror, with no reflection at its front, absorbs 14.1 by direct transitions. With only the radiative loss of a perfect absorber with that gap, a film's efficiency would be 14.8%. With so indirect a gap a real film also absorbs with a phonon's help, as silicon does, and could be far more efficient. That is as uncertain as the absorption near the edge.", "Without the coupling, by the same functional and shift, absorption would reach 1 per μm at 2.57 eV, which is 0.92 eV above its band gap of 1.65 eV; the spread between polarisations would be 0.24 eV; the index at 589 nm would be 2.93; a film's efficiency would be 7.6%.", "With an empty 5f shell, the real absorption can begin far under HSE06's gap. UO₃'s begins about 1 eV under it (Wei et al., Chem. Sci. 16, 6744, 2025), and uranyl salts absorb from 2.5 eV (Skrodzki et al., Sci. Rep. 8, 11629, 2018), though our HSE06 gives UO₂F₂ a gap of 5.0 eV. The shift exceeds the unshifted direct gap with the coupling, so the strength of the absorption near the edge is uncertain. r²SCAN misplaces the f levels of Np, so the transitions from or to them are unreliable.", "HSE06's own gap with the coupling is 1.64 eV, where this spectrum takes 1.46."]}, "run_times": {"this_property": ["r²SCAN single point (7 atoms, 90 k-points): 16 s on 4 vCPUs (Intel Xeon).", "HSE06 single point with band energies (7 atoms, 144 k-points, bands at 7 k-points): 76 s on 16 vCPUs (Intel Xeon).", "r²SCAN+SOC single point with band energies (7 atoms, 144 k-points, with a search for the band edges over many further k-points): 79 s on 16 vCPUs (Intel Xeon).", "r²SCAN+SOC ground state and band symmetries (7 atoms, 6×6×6 k-mesh): 28 s on 16 vCPUs (Intel Xeon).", "r²SCAN+SOC single point with independent-particle optics (7 atoms, 245 k-points, 6,615-point k-mesh for the optics, 72 empty bands): 17 min on 32 vCPUs (Intel Xeon).", "r²SCAN single point with independent-particle optics (7 atoms, 245 k-points, 6,615-point k-mesh for the optics, 36 empty bands): 1.9 min on 16 vCPUs (Intel Xeon).", "r²SCAN single point with independent-particle optics (7 atoms, 288 k-points, 36 empty bands, k·p interpolation between the k-points): 7.0 min on 4 vCPUs (Intel Xeon).", "Together these used 11 vCPU-hours."]}}